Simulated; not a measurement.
{"formula": "(NH4)2PO3F·H2O", "space_group": "P2_1/c", "property": "effective masses", "method": {"name": "r²SCAN+rVV10 without spin–orbit coupling or phonons, as the bare bands' conductivity masses, averaged over each edge's carriers at 300 K", "program": "The DFT code and BoltzTraP2 26.3.1"}, "notes": ["A carrier's mass is the harmonic mean over directions.", "The distance to the next band is the least at one k-point, among the states within 0.1 eV of the edge.", "A density-of-states mass gives the effective density of states at 300 K, and can lie under the conductivity mass where a band isn't parabolic.", "Values are capped at 50 mₑ. A heavier mass is only rough, and the interpolation's noise can make it far too light.", "Coordinates of k are in the reciprocal axes of the conventional cell.", "The remaining notes are on the crystal's structure and ground state.", "In a crystal of molecules, the gap in r²SCAN+rVV10 was typically 35 to 45% narrower than by G₀W₀ in our tests."], "caution": "Some of these results are doubtful; see the notes after them.", "structure": {"cell": {"a": 6.194, "b": 8.168, "c": 12.648, "beta": 99.34}, "sites": [["N", "4e", 0.1796, 0.1824, 0.3551], ["N", "4e", 0.2139, 0.6796, 0.402], ["H", "4e", 0.0412, 0.1119, 0.3305], ["H", "4e", 0.0557, 0.7155, 0.4072], ["H", "4e", 0.1734, 0.2115, 0.8101], ["H", "4e", 0.1931, 0.2092, 0.4362], ["H", "4e", 0.2128, 0.5893, 0.345], ["H", "4e", 0.2877, 0.6378, 0.4767], ["H", "4e", 0.3351, 0.068, 0.0941], ["H", "4e", 0.3099, 0.1089, 0.3433], ["H", "4e", 0.3013, 0.7221, 0.8787], ["H", "4e", 0.399, 0.5693, 0.6777], ["P", "4e", 0.2984, 0.0803, 0.6379], ["O", "4e", 0.1569, 0.0362, 0.7209], ["O", "4e", 0.2234, 0.2342, 0.5755], ["O", "4e", 0.3839, 0.5461, 0.6011], ["O", "4e", 0.4582, 0.5731, 0.8217], ["F", "4e", 0.2537, 0.5626, 0.0509]], "relaxed_in": "r²SCAN+rVV10", "starting_structure": "a calculated one from the Materials Project"}, "values": {"electron_mass_mₑ": 0.55, "electron_masses_by_direction_mₑ": {"along b": 0.54, "along a": 0.55, "normal to the ab plane": 0.55}, "electron_density_of_states_mass_mₑ": 0.54, "effective_density_of_conduction_states_at_300_K_per_cm3": 1e+19, "conduction_bottom_at": "Γ", "distance_to_the_next_conduction_band_eV": 0.8, "hole_mass_mₑ": "over 50", "hole_masses_by_direction_mₑ": {"along a": 27, "along b": "over 50", "normal to the ab plane": "over 50"}, "hole_density_of_states_mass_mₑ": 24, "effective_density_of_valence_states_at_300_K_per_cm3": 3e+21, "valence_top_at": "zone-boundary point k = (0.5, 0, 0)", "distance_to_the_next_valence_band_eV": 0.0}, "ground_state": {"method": "r²SCAN+rVV10", "program": "dft", "energy_above_hull_meV_per_atom": 11, "magnetic_order": "none"}, "notes_on_the_results": {"notes": ["Holes, whose edge lies at the zone-boundary point k = (0.5, 0, 0): 27.3 mₑ along a, 60 along b and 170 normal to the ab plane, with a harmonic mean of 51. Their density-of-states mass, with all bands and valleys, is 24.2 mₑ. At the edge's own wavevector, the next band lies 0.01 eV lower. Among the states within 0.1 eV of the edge, that vertical distance falls to zero.", "A check of the slopes at some points suggests that the interpolation makes the holes about 11% too heavy."], "on_the_method": {"known_error": "We have no test on crystals of molecules or on bands as narrow as its holes', whose masses depend strongly on the functional, and whose real carriers often hop as small polarons."}}, "run_times": {"this_property": ["r²SCAN+rVV10 single point with band energies, 7 runs (72 atoms, 16 k-points): from 15 s (bands at 1 k-point) to 94 s (bands at 320 k-points) on 16 vCPUs (Intel Xeon), summing to 6.3 min.", "BoltzTraP2, band interpolation and Boltzmann transport (72 atoms, 6 bands, 314 irreducible k-points): 10 s on 4 vCPUs (Intel Xeon).", "Together these used 1.7 vCPU-hours."]}}